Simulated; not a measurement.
{"formula": "CsZr2(PO4)3", "space_group": "R-3c", "property": "electric field gradients and quadrupole couplings", "method": {"name": "r²SCAN", "program": "dft", "known_error": "In our tests on 74 crystals, 83 quadrupole couplings of various elements lay typically 10% from the measured ones, and within 25% four times in five, though small ones can be far off."}, "notes": ["The gradients are for atoms at rest. Vzz is the tensor's principal value of largest size. A coupling is the size of eQVzz/h, for the isotope's tabulated quadrupole moment Q (Stone, IAEA, INDC(NDS)-0833, 2021). A site's number counts its element's sites in the structure's order.", "The remaining notes are on the crystal's structure and ground state.", "The gap in r²SCAN is typically 20 to 30% too narrow, by our tests."], "values": {"sites": {"Cs": {"Vzz_1e21_V_per_m2": -11.2, "asymmetry": 0.0, "isotope": "133Cs", "quadrupole_coupling_size_MHz": 0.93, "highest_NQR_line_MHz": 0.199}, "Zr": {"Vzz_1e21_V_per_m2": -3.22, "asymmetry": 0.0, "isotope": "91Zr", "quadrupole_coupling_size_MHz": 13.7, "highest_NQR_line_MHz": 4.11}, "P": {"Vzz_1e21_V_per_m2": -0.78, "asymmetry": 0.62}, "O1": {"Vzz_1e21_V_per_m2": 9.4, "asymmetry": 0.05, "Vzz_axis": "towards a neighbouring P", "isotope": "17O", "quadrupole_coupling_size_MHz": 5.82, "highest_NQR_line_MHz": 1.74}, "O2": {"Vzz_1e21_V_per_m2": 9.09, "asymmetry": 0.08, "Vzz_axis": "towards a neighbouring P", "isotope": "17O", "quadrupole_coupling_size_MHz": 5.63, "highest_NQR_line_MHz": 1.69}}}, "structure": {"cell": {"a": 8.619, "c": 25.093}, "sites": [["Cs", "6b", 0, 0, 0], ["Zr", "12c", 0, 0, 0.1531], ["P", "18e", 0.2823, 0, 0.25], ["O", "36f", 0.0262, 0.2051, 0.8965], ["O", "36f", 0.0674, 0.2177, 0.2032]], "relaxed_in": "r²SCAN", "starting_structure": "a measured one from the Crystallography Open Database"}, "ground_state": {"method": "r²SCAN", "program": "dft", "energy_above_hull_meV_per_atom": 0, "magnetic_order": "none"}, "notes_on_the_results": {"notes": ["By Löwdin's projections, O1's p orbital along the axis of Vzz holds 1.54 electrons, and the two across it 1.77 each on average; O2's p orbital along the axis of Vzz holds 1.54 electrons, and the two across it 1.77 each on average. These counts move charge from anions to cations, so they compare only between sites with like neighbours, and to about 0.03 electron. In our tests such counts followed large changes of a gradient, but not always those of about 10%."]}, "run_times": {"this_property": ["r²SCAN single point with electric field gradients (36 atoms, 108 k-points): 11 s on 16 vCPUs (AMD EPYC).", "r²SCAN single point (36 atoms, 108 k-points): 15 s on 16 vCPUs (AMD EPYC).", "Together these used 6.9 vCPU-minutes."]}}